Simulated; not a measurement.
{"formula": "CuWO4", "space_group": "P-1", "property": "pair of antisites", "of": {"defect": "Cu and W on each other's sites", "charge": 0}, "method": {"name": "r²SCAN supercell, relaxed in a fixed cell", "program": "dft", "known_error": "It wasn't checked against measurement; in seven tests a larger cell changed it by up to 0.34 eV, and may change it by more where the two atoms aren't neighbours or leave their sites."}, "notes": ["Two nearby atoms of unlike elements, from among Cu and W, were exchanged in an antiferromagnetic supercell of 96 atoms that repeats every 10.9 Å, and all atoms were relaxed in the fixed cell.", "Only the neutral defect was calculated, though in a crystal with a gap a charged one may cost less.", "The values leave out spin–orbit coupling.", "The remaining notes are on the crystal's structure and ground state.", "r²SCAN can choose the wrong magnetic order, or give one to a crystal that really has none."], "caution": "The crystal's structure or ground state is in some doubt; see the notes after the results.", "structure": {"cell": {"a": 4.72, "b": 4.874, "c": 5.874, "alpha": 87.78, "beta": 82.03, "gamma": 86.96}, "sites": [["Cu", "2i", 0.0065, 0.2476, 0.3447], ["W", "2i", 0.4779, 0.2551, 0.8279], ["O", "2i", 0.2348, 0.9036, 0.3806], ["O", "2i", 0.2491, 0.4297, 0.649], ["O", "2i", 0.2832, 0.9485, 0.911], ["O", "2i", 0.2858, 0.4289, 0.1206]], "relaxed_in": "r²SCAN", "starting_structure": "a measured one from the Crystallography Open Database"}, "values": {"energy_to_exchange_two_nearby_atoms_eV": 3.23}, "ground_state": {"method": "r²SCAN", "program": "dft", "energy_above_hull_meV_per_atom": 4, "magnetic_order": "antiferromagnetic"}, "notes_on_the_results": {"notes": ["The cheapest pair is Cu–W (3.84 Å), whose exchange takes 3.23 eV.", "The mean distance to the atoms that were nearest to each site goes from 1.96 to 1.92 Å with W on Cu's site (4 O, which end at 1.83 to 2.00 Å) and from 1.81 to 2.08 Å with Cu on W's site (3 O, which end at 1.88 to 2.46 Å). The distances that shorten by 0.4 Å or more, to under 3.6 Å, are 1 O–W from 2.47 to 1.77 Å, 1 Cu–O from 2.42 to 1.82 Å, 1 Cu–W from 3.51 to 2.98 Å, 1 Cu–O from 3.08 to 2.15 Å, 1 Cu–W from 4.19 to 3.29 Å, 1 Cu–O from 3.51 to 2.68 Å and 7 more, which may include new bonds. Besides, 1 Cu and 1 O move by 0.6 to 1.1 Å.", "The exchanged atoms' moments: Cu +0.6 μB, against +0.7 on its own site. Each is counted in a sphere whose size follows the atom's shortest bond, so part of a change can come from that. The crystal's gap in r²SCAN is 1.28 eV, and the swap leaves 6.0 electrons in it, about 0.6 eV above the valence band (from 0.3 to 0.9 eV in this cell). Further filled levels lie up to about 0.3 eV above the valence band.", "A learned potential (PET-OMat) gave DFT its first guesses, and found no other low minimum by pushing the atoms around this pair, leaving aside any in which it goes back. Also relaxed: Cu–W (3.46 Å), at the same energy; Cu–W (3.70 Å), 0.39 eV higher; Cu–W (3.44 Å), 0.55 eV higher. Further pairs were relaxed only with that potential, which puts Cu–W (3.55 Å) and Cu–W (3.51 Å) higher, though it can misrank them.", "The remaining notes are on the crystal's structure and ground state.", "Without a U, the gap in r²SCAN of a compound with moments on an open d shell can be several times too narrow."]}, "run_times": {"this_property": ["The learned potential PET-OMat, relaxations of a supercell with an antisite pair (96 atoms, 6 defect positions): 2.3 min on 16 vCPUs (AMD EPYC).", "r²SCAN relaxation in a fixed cell, 5 runs (96 atoms, 8 k-points, spin-polarised): from 1.8 min (6 steps) to 3.2 min (7 steps) on 16 vCPUs (AMD EPYC), summing to 11 min.", "r²SCAN single point, 16 runs (spin-polarised): from 6 s (24 atoms, 32 k-points) to 3.8 min (96 atoms, 3×3×3 k-mesh) on 16 vCPUs (AMD EPYC), summing to 21 min.", "Together these used 9.1 vCPU-hours.", "Its runs, timed or not, include those on the perfect crystal."]}}